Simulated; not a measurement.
{"formula": "C12H2F8N2", "space_group": "P2_1/c", "property": "Bader charges", "method": {"name": "r²SCAN+rVV10, with Bader's analysis of the density", "program": "our DFT code", "known_error": "In our tests on over 100 crystals, our DFT code's and VASP's mean charges of an element differed by 0.01 e in the median, and by about 0.3 e at most, in perchlorates, where our DFT code's match a calculation with all the electrons."}, "notes": ["Sites are numbered by element in the order of the structure's list, and are given only where an element's atoms differ by 0.05 e or more.", "A Bader charge is not an oxidation state: in a salt it's usually smaller, and in an alloy it also counts how the atoms share the space.", "Our own script averages the atoms' charges, and gives any maximum of the density on a bond between two like atoms of a non-metal or metalloid to those atoms."], "caution": "The crystal's structure or ground state is in some doubt; see the notes after the results.", "structure": {"cell": {"a": 6.059, "b": 9.566, "c": 10.425, "beta": 120.29}, "sites": [["C", "4e", 0.1001, 0.1656, 0.1892], ["C", "4e", 0.1148, 0.1947, 0.6612], ["C", "4e", 0.2215, 0.0645, 0.1526], ["C", "4e", 0.2576, 0.1586, 0.5967], ["C", "4e", 0.3589, 0.0991, 0.0813], ["C", "4e", 0.3789, 0.2422, 0.0573], ["H", "4e", 0.0199, 0.1158, 0.6901], ["N", "4e", 0.4591, 0.5141, 0.5436], ["F", "4e", 0.0304, 0.6264, 0.2443], ["F", "4e", 0.2015, 0.569, 0.6825], ["F", "4e", 0.2827, 0.024, 0.5719], ["F", "4e", 0.4815, 0.7128, 1]], "relaxed_in": "r²SCAN+rVV10", "starting_structure": "a measured one from the Crystallography Open Database"}, "values": {"mean_charges_e": {"C": 0.5, "H": 0.16, "N": -0.47, "F": -0.67}, "charges_of_unlike_sites_e": {"C1": 0.59, "C2": 0.09, "C3": 0.6, "C4": 0.6, "C5": 0.5, "C6": 0.63}, "mean_basin_volumes_Å3": {"C": 8.5, "H": 5.1, "N": 12.6, "F": 14.7}}, "ground_state": {"method": "r²SCAN+rVV10", "program": "our DFT code", "energy_above_hull_meV_per_atom": 382, "magnetic_order": "none"}, "notes_on_the_results": {"notes": ["The basins leave out 2% of the cell, where the density is under 0.001 electrons per bohr³.", "The remaining notes are on the crystal's structure and ground state.", "Its volume ends 5% smaller than in the measured structure from which it began. The calculation leaves out thermal and zero-point expansion.", "In our tests on crystals of molecules, so narrow a gap in r²SCAN+rVV10 was typically 25 to 40% narrower than HSE06's, which may itself be too narrow."]}, "run_times": {"this_property": ["Our DFT code, r²SCAN+rVV10 single point with Bader charges (48 atoms, 72 k-points): 29 s on 16 vCPUs (Intel Xeon)."]}}